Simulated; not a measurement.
{"formula": "Nb3OBr7", "space_group": "P3m1", "property": "spin–orbit splittings at the band edges", "method": {"name": "r²SCAN with spin–orbit coupling", "program": "dft", "known_error": "In our tests on 11 semiconductors with no atom heavier than tellurium, r²SCAN's split-off energies were typically 5% under the measured ones (in Carrier and Wei, arXiv:cond-mat/0403409), while its gaps are usually too narrow, and its spin splittings have had only one test against measurement (Sakano et al., arXiv:1205.3005)."}, "notes": ["The bands, and so the gap, were made self-consistent with spin–orbit coupling, with no atom moved.", "Coordinates of k are in the reciprocal axes of the conventional cell."], "caution": "Some of these results are doubtful; see the notes after them.", "values": {"r²SCAN_gap_without_the_coupling_eV": 0.88, "r²SCAN_gap_with_the_coupling_eV": 0.87, "valence_top_at": "near k = (0.33, 0, 0.08)", "conduction_bottom_at": "near k = (0.04, 0, 0)", "valence_spin_splitting_meV": 5, "conduction_spin_splitting_meV": 6, "conduction_spin_splitting_coefficient_α_eV_Å": 0.07}, "structure": {"cell": {"a": 7.012, "c": 6.268}, "sites": [["Nb", "3d", 0.1301, 0.8699, 0], ["O", "1a", 0, 0, 0.2131], ["Br", "1b", "1/3", "2/3", 0.7851], ["Br", "3d", 0.5031, 0.4969, 0.2366], ["Br", "3d", 0.8299, 0.1701, 0.726]], "relaxed_in": "r²SCAN+rVV10", "starting_structure": "a calculated one from the Open Quantum Materials Database"}, "ground_state": {"method": "r²SCAN+rVV10", "program": "dft", "energy_above_hull_meV_per_atom": 75, "magnetic_order": "none"}, "notes_on_the_results": {"notes": ["r²SCAN's gap with the coupling, 0.87 eV, is well under HSE06's with spin–orbit coupling, 1.53, which can make the spin splittings many times too large.", "Without the coupling, neither edge is a threefold level that lies clear of the other bands, so no split-off energy is given.", "Spins at the valence edge: the band's two branches lie 4.7 meV apart. The edge lies 0.192 Å⁻¹ from M, where time reversal makes them meet, and 6.3 meV higher than the band there. That is more than the splitting, so the edge has been moved by something else, and no linear coefficient describes it.", "Spins at the conduction edge: the band's two branches lie 5.9 meV apart. The edge lies 0.043 Å⁻¹ from Γ, where time reversal makes them meet, and under 1 meV lower than the band there. Near Γ they part by 2αk, with a linear coefficient α of 0.07 eV Å across [0 0 1] and next to nothing along it. The spins circle round the point at right angles to k, in Rashba's pattern. Their component along any one axis makes up at most 50% of their squared length, with each direction of k weighted by its splitting squared. Rashba's pattern makes up 100% of the spins' squared length, with the same weights.", "The remaining notes are on the crystal's structure and ground state.", "At its size, the gap in r²SCAN+rVV10 is typically 20 to 40% too narrow, by our tests, and can be under half the real one."]}, "run_times": {"this_property": ["r²SCAN single point, 2 runs (11 atoms): 8 s (48 k-points) and 10 s (162 k-points) on 4 vCPUs.", "r²SCAN single point with band energies (11 atoms, 5×5×5 k-mesh, bands at 75 k-points): 13 s on 16 vCPUs (Intel Xeon).", "r²SCAN single point with band energies (11 atoms, 5×5×5 k-mesh, bands at 14 k-points): 12 s on 4 vCPUs (Intel Xeon).", "r²SCAN+SOC single point with band energies (11 atoms, 80 k-points, with a search for the band edges over many further k-points): 22 s on 16 vCPUs (Intel Xeon).", "Together these used 11 vCPU-minutes."]}}